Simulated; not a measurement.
{"formula": "CaMg(TeO3)2", "space_group": "C2/c", "property": "refractive index and optical absorption", "method": {"name": "r²SCAN by independent particles, moved to HSE06's gap, without excitons, local fields, phonons or spin–orbit coupling", "program": "dft", "known_error": "In our tests on 54 crystals with direct gaps over 1.2 eV, it missed the refractive index measured below the gap by 3% on average, while Abbe numbers were about a quarter too high, and absorption near the edge was often only half the measured."}, "notes": ["Local fields, which are strong in a molecule or a molecular ion, would lower the index most along its bonds, and can halve the birefringence. If p, d or f levels of Te form a band edge, spin–orbit coupling mixes them, which can brighten a weak or forbidden transition, though not one that parity forbids, and can shrink the spread between polarisations.", "Coordinates of k are in the reciprocal axes of the conventional cell.", "The remaining notes are on the crystal's structure and ground state.", "The gap in r²SCAN is typically 20 to 30% too narrow, by our tests."], "structure": {"cell": {"a": 10.195, "b": 10.323, "c": 7.005, "beta": 116.17}, "sites": [["Ca", "4e", 0, 0.0597, 0.25], ["Mg", "4e", 0, 0.7418, 0.25], ["Te", "8f", 0.1951, 0.3622, 0.2709], ["O", "8f", 0.099, 0.1207, 0.6469], ["O", "8f", 0.1288, 0.367, 0.9789], ["O", "8f", 0.1912, 0.1829, 0.301]], "relaxed_in": "r²SCAN", "starting_structure": "a calculated one from the Alexandria database"}, "values": {"refractive_index_at_long_wavelengths": 1.84, "electronic_permittivity": 3.39, "refractive_index_at_589_nm": 1.88, "refractive_index_at_589_nm_by_polarisation": {"at 26° from a": 1.84, "along b": 1.86, "at 52° from c": 1.95}, "birefringence_at_long_wavelengths": 0.094, "birefringence_at_589_nm": 0.104, "abbe_number": 28, "onset_of_direct_absorption_at_1_per_μm_eV": 4.57, "onset_above_band_gap_eV": 0.16, "onset_of_direct_absorption_at_10_per_μm_eV": 4.71, "direct_absorption_at_589_nm_per_μm": 0, "efficiency_of_an_ideal_solar_cell_0.5_μm_thick_by_direct_absorption_percent": 0.0}, "ground_state": {"method": "r²SCAN", "program": "dft", "energy_above_hull_meV_per_atom": 95, "magnetic_order": "none"}, "notes_on_the_results": {"notes": ["Every transition is moved up by 0.86 eV, which makes the least direct gap 4.55 eV, as in HSE06. The band gap in HSE06 is 4.41 eV, and without phonons nothing is absorbed between the two.", "The transition across r²SCAN's least direct gap, at a point near k = (0.91, 0, −0.32), is weak: its Kane energy 2|p|²/m is 0.35 eV, as a mean over polarisations. The first transition at that point whose mean Kane energy is 1 eV or more lies 1.37 eV higher.", "Some polarisation reaches 1 per μm at 4.55 eV, and at 4.64 eV all of them do, a spread of 0.09 eV. The first polarisation lies at 45° from a and the last at 11° from c, 82° apart.", "Up to 12 eV, the mean ε₂, smoothed by 0.1 eV, has peaks of 1.6 at 4.9 eV, 3.8 at 6.9 eV and 4.3 at 8.9 eV.", "The onsets share the error of HSE06's gap. In our tests on crystals other than halides to which it gave 4 to 6 eV, HSE06 missed 14 measured band gaps by 0.4 eV on average, nearly always too narrow, and 28 edges of absorption by as much, either way."]}, "run_times": {"this_property": ["HSE06 single point with band energies (20 atoms, 18 k-points, bands at 7 k-points): 21 s on 16 vCPUs (AMD EPYC).", "r²SCAN single point with independent-particle optics (20 atoms, 48 k-points, 166 bands, k·p interpolation between the k-points): 83 s on 4 vCPUs (AMD EPYC).", "r²SCAN single point with independent-particle optics (20 atoms, 48 k-points, 1 k-point for the optics, 48 empty bands): 25 s on 4 vCPUs (AMD EPYC).", "Together these used 13 vCPU-minutes."]}}